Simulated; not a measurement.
{"formula": "AlN", "space_group": "F-43m", "property": "point defect", "of": {"defect": "N vacancy"}, "method": {"name": "HSE06 supercell at one k-point, with the atoms held where r²SCAN left them after a search in PBEsol, and corrected for its size", "program": "VASP 6.6.1, with our DFT code for the band gap and the permittivities, and pydefect 0.10.1 for the correction", "known_error": "Seven anion vacancies' levels were 0.5 eV from measured ones on average."}, "notes": ["The remaining notes are on the crystal's structure and ground state.", "The gap in r²SCAN is typically 20 to 30% too narrow, by our tests."], "caution": "Some of these results are doubtful; see the notes after them.", "structure": {"cell": {"a": 4.37}, "sites": [["Al", "4a", 0, 0, 0], ["N", "4c", 0.25, 0.25, 0.25]], "relaxed_in": "r²SCAN", "starting_structure": "a calculated one from the Materials Cloud three-dimensional crystals database, as copied in the data set Massive Atomic Diversity"}, "values": {"host_band_gap_eV": 4.55, "stable_charges": [3, 2, 1, 0], "transition_levels": [{"charges": "+3/+2", "above_valence_band_eV": 0.63, "below_conduction_band_eV": 3.93}, {"charges": "+2/+1", "above_valence_band_eV": 0.99, "below_conduction_band_eV": 3.57}, {"charges": "+1/0", "above_valence_band_eV": 4.14, "below_conduction_band_eV": 0.41}]}, "ground_state": {"method": "r²SCAN", "program": "our DFT code", "energy_above_hull_meV_per_atom": 24, "magnetic_order": "none"}, "notes_on_the_results": {"notes": ["Charges from +3 to −3 were calculated, in a supercell of 72 atoms whose images lie 9.8 Å apart. There, at one mean-value k-point, away from Γ, VASP relaxed 20 defect structures with PBEsol, and then, with r²SCAN, the best at each charge that the defect held. A relaxation stops, often at its first step in the second functional, once it is predicted to gain under 4 meV more in the first or 8 meV in the second, and that gain is counted. One that runs out of steps may have up to 50 meV left. The size correction (after Kumagai and Oba) uses a static permittivity of 8.0.", "VASP then ran HSE06 on five of the defect's structures and on the perfect cell, with the atoms held. Those are the states that were stable in r²SCAN or might become so, and the hybrid hasn't tested any other charge. The valence-band top is the perfect cell's highest level, moved by r²SCAN's step from its k-point to the true top, and the gap of 4.6 eV is HSE06's by our DFT code.", "As the Fermi level rises through the gap, the defect's charge goes from +3 to +2, then +1, then 0. (+3/+2) lies 0.63 eV above the valence-band top and 3.93 eV below the conduction-band bottom. (+2/+1) lies 0.99 eV above the valence-band top and 3.57 eV below the conduction-band bottom. (+1/0) lies 4.14 eV above the valence-band top and 0.41 eV below the conduction-band bottom. No negative state was found to be stable in the gap (though the crossing (0/−1) lies only 0.12 eV inside the conduction band).", "Counting from the valence-band top, the study from r²SCAN's energies, in the same gap, has (+3/+2) at 0.66 eV; (+2/+1) at 1.13 eV; (+1/0) at 4.17 eV.", "At a charge of +3, its 4 nearest Al (at first 1.89 Å away) move about 0.4 Å outwards. At a charge of +2, with one unpaired electron, its 4 nearest Al (at first 1.89 Å away) move about 0.25 Å outwards. At a charge of +1, its 4 nearest Al (at first 1.89 Å away) move about 0.05 Å outwards. At a charge of 0, with one unpaired electron, its 4 nearest Al (at first 1.89 Å away) move by under 0.05 Å on average.", "HSE06 often makes so wide a gap too narrow, by a few tenths of an eV or, in the widest, by over 2 eV, so levels may lie further from one edge or both than is given, and one just inside the true gap may be missed.", "The remaining notes are on the crystal's structure and ground state.", "The crystal lies 24 meV per atom above another structure of this formula, a measured one (COD 9008860) in space group P6_3mc."]}, "run_times": {"this_property": ["Our DFT code, r²SCAN single point (2 atoms, 432 k-points): 3 s on 4 vCPUs (Intel Xeon).", "Our DFT code, HSE06 single point with band energies (2 atoms, 6×6×6 k-mesh, bands at 1 k-point): 2 s on 16 vCPUs (Intel Xeon).", "Our DFT code, r²SCAN single point with band energies (2 atoms, 10×10×10 k-mesh, bands at 4 k-points): 6 s on 4 vCPUs (Intel Xeon).", "Our DFT code, r²SCAN DFPT Γ-point phonons, permittivity and Born charges with their ground state (2 atoms, 432 k-points, further k-points of its own for the field's response): 6 s on 4 vCPUs (Intel Xeon).", "pydefect, finite-size charge corrections, 28 runs: 2 to 4 s each on 4 vCPUs, summing to 69 s.", "Its runs, timed or not, include those on the perfect crystal, and the semilocal search for the defect's structures."]}}